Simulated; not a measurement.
{"formula": "V2MoAl", "space_group": "P4/mmm", "property": "relaxed structure and formation energy", "method": {"name": "r²SCAN", "program": "dft", "known_error": "On magnetic metals in our tests, it missed measured formation enthalpies by 0.08 eV per atom and volumes by 2% on average. Its competing phases and elements may have used any of our builds. Put on one zero, their energies agreed within 0.13 meV per atom in nine of ten, but about one magnetic run in fifty ended in another state."}, "notes": ["A learned potential took the relaxation's first steps, and DFT finished it. No distortion of lower symmetry was looked for, except any that an order of spins or orbitals brings, so the crystal may be unstable against one.", "The hull is built from a list of measured and predicted phases of these elements, in the same method. Most of those were relaxed by a learned potential and then loosely by DFT, which in a few left the potential's cell as it was.", "In our tests the cohesive energies of 22 transition metals missed by 0.4 eV per atom on average, and a compound carries its elements' errors in proportion.", "The states at the Fermi level are averaged over about 0.1 eV.", "The formation energy is relative to bcc V, bcc Mo and fcc Al.", "r²SCAN can give a metal moments that are too large, or that the real one lacks, and can choose the wrong order."], "structure": {"cell": {"a": 3.147, "c": 5.873}, "sites": [["V", "2g", 0, 0, 0.2401], ["Mo", "1c", 0.5, 0.5, 0], ["Al", "1d", 0.5, 0.5, 0.5]], "relaxed_in": "r²SCAN", "before_relaxation": {"source": "a calculated one from the Alexandria database", "space_group": "P4/mmm", "cell": {"a": 3.156, "c": 5.854}, "sites": [["V", "2g", 0, 0, 0.2391], ["Mo", "1c", 0.5, 0.5, 0], ["Al", "1d", 0.5, 0.5, 0.5]]}}, "values": {"formation_energy_eV_per_atom": -0.204, "energy_above_hull_meV_per_atom": 72, "cohesive_energy_eV_per_atom": 4.85, "band_gap_eV": 0.0, "states_at_fermi_level_per_eV_per_atom": 0.61, "unenhanced_sommerfeld_coefficient_mJ_per_K2_per_mol_of_atoms": 1.44, "density_g_per_cm3": 6.42, "volume_Å3_per_atom": 14.54, "magnetic_order": "antiferromagnetic", "kind_of_order_is_decided_in_this_method": true, "net_moment_μB_per_formula_unit": 0.0, "dimensions_of_bonding": 3, "is_polar": false, "nearest_neighbours_Å": {"V–Mo": 2.63, "V–Al": 2.7}, "neighbours": {"V": "4 Mo at 2.63 Å, 4 Al at 2.70 Å and 6 V (1 at 2.82, 1 at 3.05 and 4 at 3.15 Å)", "Mo": "8 V at 2.63 Å, 2 Al at 2.94 Å and 4 Mo at 3.15 Å", "Al": "8 V at 2.70 Å, 2 Mo at 2.94 Å and 4 Al at 3.15 Å"}, "lowest_mixture_of_other_formulas": [{"formula": "V3Al", "space_group": "Fm-3m", "share_of_atoms": 0.6, "formation_energy_eV_per_atom": -0.278, "structure_is_from": "our own calculations"}, {"formula": "VMo5Al2", "space_group": "P-4m2", "share_of_atoms": 0.4, "formation_energy_eV_per_atom": -0.274, "structure_is_from": "OQMD"}], "energy_above_that_mixture_meV_per_atom": 72}, "notes_on_the_results": {"notes": ["Another structure of this formula, one from OQMD in space group Ama2, lies 27 meV per atom below the crystal. That structure has a formation energy of −0.231 eV per atom and 14.2 Å³ per atom, and is listed with 8 atoms in its primitive cell. On its own mesh of k-points, that structure's gap is zero in r²SCAN."]}, "run_times": {"relaxation_and_ground_state": ["The learned potential PET-OMat, first guess at the structure, which DFT may not use (4 atoms): 9 s on 4 vCPUs (Intel Xeon).", "r²SCAN single point, 17 runs: from 6 s (4 atoms, 512 k-points, light settings) to 20 s (8 atoms, 256 k-points, spin-polarised, light settings) on 4 vCPUs (Intel Xeon), summing to 3.6 min.", "r²SCAN relaxation, 3 runs (4 atoms, 648 k-points, spin-polarised): from 16 s to 24 s (both of those: 5 steps) on 4 vCPUs (Intel Xeon), summing to 60 s.", "r²SCAN relaxation, 3 runs (4 atoms, spin-polarised, 5 steps): from 19 s (3,600 k-points) to 40 s (3,584 k-points) on 16 vCPUs (Intel Xeon), summing to 80 s.", "r²SCAN single point with band energies (4 atoms, 3,584 k-points, bands at 333 k-points, spin-polarised): 29 s on 16 vCPUs (Intel Xeon).", "Together these used 48 vCPU-minutes."]}}